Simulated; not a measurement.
{"formula": "Pb2ZrTiO6", "space_group": "R3m", "property": "point defect", "of": {"defect": "Cu on Ti's site"}, "method": {"name": "DD-RSH-CAM supercell at one k-point, with the atoms relaxed from where r²SCAN left them after a search in PBEsol, and corrected for its size, with r²SCAN's changes of energy in a larger supercell of 130 atoms", "program": "VASP 6.6.1, with our DFT code for the band gap and the permittivities, and pydefect 0.10.1 for the correction", "known_error": "Only four levels of V to Ni in semiconductors were checked, which were 0.5 eV from measured ones on average and up to 1.2; those tests had no larger supercell and no relaxation in the hybrid. This method failed a later check on 3d metals on a host atom's site, though it would have passed without the cases in Ge. It missed 4 of 13 measured levels, and we allowed at most a fifth. With each missed one put at a band edge, it was off by 27% of the gap on average, and a guess of mid-gap by 28%. That leaves out 32 more, which it hadn't settled or hadn't been run for. Of the 8 in hosts other than Ge it missed 1, and was off by 19%, against that guess's 23%."}, "notes": ["Charges from +1 to −3 were calculated, in a supercell of 60 atoms whose images lie 10.0 Å apart. There, at one mean-value k-point, away from Γ, VASP relaxed 30 defect structures with PBEsol, and then, with r²SCAN, the best at each charge that the defect held. A relaxation stops, often at its first step in the second functional, once it is predicted to gain under 4 meV more in the first or 8 meV in the second, and that gain is counted. One that runs out of steps may have up to 50 meV left. The size correction (after Kumagai and Oba) uses a static permittivity of 30 to 171 by axis.", "Where Cu has a partly filled d or f shell, its levels are less sure, since its starting structures and spins come from semilocal functionals, and a hybrid too can misplace such a shell.", "Each charge's spin was chosen at a k-point that splits degenerate levels, and in PBEsol unless another came close there, so a higher one may be the true one. Only the nearest neighbours are listed, so longer bonds may be left out.", "The remaining notes are on the crystal's structure and ground state.", "In a wide-gap oxide of Ti, V, Nb, Ta, Mo or W, the gap in r²SCAN is typically 0 to 15% below the measured edge of absorption, by our tests."], "caution": "The crystal's structure or ground state is in some doubt; see the notes after the results.", "structure": {"cell": {"a": 5.735, "c": 14.245}, "sites": [["Pb", "3a", 0, 0, 0], ["Pb", "3a", 0, 0, 0.4975], ["Zr", "3a", 0, 0, 0.7296], ["Ti", "3a", 0, 0, 0.2297], ["O", "9b", 0.1667, 0.8333, 0.2936], ["O", "9b", 0.1768, 0.8232, 0.7987]], "relaxed_in": "r²SCAN", "starting_structure": "a calculated one from the Materials Project"}, "values": {"host_band_gap_eV": 4.36, "stable_charges": [1, -2, -3], "transition_levels": [{"charges": "+1/-2", "above_valence_band_eV": 0.62, "below_conduction_band_eV": 3.74}, {"charges": "-2/-3", "above_valence_band_eV": 3.92, "below_conduction_band_eV": 0.44}]}, "ground_state": {"method": "r²SCAN", "program": "our DFT code", "energy_above_hull_meV_per_atom": 31, "magnetic_order": "none"}, "notes_on_the_results": {"notes": ["VASP then relaxed the perfect cell and five of the defect's structures in DD-RSH-CAM, on the same lattice. The perfect cell's atoms moved by up to 0.05 Å, which gained 0.11 eV, and the defect's structures were given the same moves beforehand. The valence-band top is the perfect cell's highest level, moved by r²SCAN's step from its k-point to the true top. The gap of 4.36 eV is DD-RSH-CAM's by our DFT code on r²SCAN's structure, less the 0.01 eV by which relaxing narrowed it at the cell's k-point. These values leave out spin–orbit coupling, which narrows the ground state's gap by 0.04 eV. DD-RSH-CAM's share of exact exchange falls from 100% at short range to 16% at long range, which is the inverse of the crystal's electronic permittivity, and is half way between at 0.3 Å. Where a band edge is made of d levels whose shell isn't full, DD-RSH-CAM's gap can be far too wide: by 1 to 3 eV in the monoxides from MnO to NiO (Liu et al., 2020, J. Phys.: Condens. Matter 32, 015502). In our tests it is 0.7 eV too wide in TiO₂, whose shell is empty, and in LiCoO₂, whose cobalt has no moment, it is 6.5 eV where HSE06 gives 4.2.", "With r²SCAN, VASP also relaxed the states that are stable or nearly so in a larger supercell, of 130 atoms whose images lie 12.8 Å apart, and corrected them likewise. That changed their energies by +0.03 eV at +1, −0.07 eV at 0, −0.01 eV at −1, +0.02 eV at −2 and −0.02 eV at −3. DD-RSH-CAM wasn't run in that cell, and its energies at those charges are given the same changes.", "As the Fermi level rises through the gap, the defect's charge goes from +1 to −2, then −3. (+1/−2) lies 0.62 eV above the valence-band top and 3.74 eV below the conduction-band bottom. It takes more than one electron at once (negative U), and there the charge 0 lies 0.52 eV higher and −1 lies 0.13 eV higher. (−2/−3) lies 3.92 eV above the valence-band top and 0.44 eV below the conduction-band bottom.", "Counting from the valence-band top, the study from r²SCAN's energies, in HSE06's gap of 3.9 eV, has (+1/−1) unsettled at 0.16 eV; (−1/−2) at 1.48 eV; (−2/−3) at 2.55 eV. That puts (−1/−2) 2.40 eV and (−2/−3) 1.33 eV below HSE06's conduction-band bottom. Not all of that study's levels are settled.", "At a charge of −3, it has 2 O at 1.87 Å, where Ti had 6 O at 1.87 to 2.11 Å (of which 4 O are now 2.36 to 3.02 Å away), and lies 0.9 Å off the site. At a charge of −2, with one unpaired electron and 87% of the atoms' spin on one Cu, it has 6 O at 2.00 to 2.24 Å, where Ti had 6 O at 1.87 to 2.11 Å. At a charge of +1, with two unpaired electrons and 70% of the atoms' spin on one Cu and one O, it has 6 O at 1.93 to 2.12 Å, where Ti had 6 O at 1.87 to 2.11 Å, and lies 0.3 Å off the site, and one O atom has moved 1.5 Å off its site, and two O have formed a bond of 1.33 Å.", "The defect's own relaxation in DD-RSH-CAM gained 0.25 eV at +1, 0.02 eV at 0, 0.02 eV at −1, 0.14 eV at −2 and 0.18 eV at −3.", "The following capture's numbers are only for information, and aren't settled, since one of its two states isn't counted as stable. At a charge of −1 the defect can capture an electron from the conduction-band bottom, which frees 3.87 eV. The atoms then move, by 7.5 amu^½ Å in mass-weighted distance, and give 1.18 eV to phonons, so the emission peaks at 2.68 eV. Of that relaxation, 0.35 eV is the correction for the cell's size, mostly for the ions' polarisation beyond it. The motion and its forces are only those within the cell. By the forces that set off that motion, the phonons' mean energy is 75 meV, and so the Huang–Rhys factor is 16. That makes the band 0.70 eV wide at half its height in the cold, and 0.74 eV at 300 K. The two states' parabolas cross 1.5 eV up, which is the classical barrier to capture without light. Any error in DD-RSH-CAM's gap passes into these energies. This capture is at the level (−1/−2), 0.49 eV above the valence-band top and 3.87 eV below the conduction-band bottom. That isn't among the levels above, since the state at a charge of −1 misses being stable by 0.13 eV where it comes nearest. In that state, with two unpaired electrons and 61% of the atoms' spin on one Cu, it has 6 O at 1.97 to 2.04 Å, where Ti had 6 O at 1.87 to 2.11 Å.", "The functionals HSE06 and DD-RSH-CAM agree that this defect can turn positive (a donor level) or negative (an acceptor level), but not on its charges: in HSE06 it is stable at a charge of +1, −1, −2 and −3; in DD-RSH-CAM at +1, −2 and −3. A level counts here however deep it is, and needn't dope the crystal. The defect has no settled list of charges in r²SCAN. Of the levels that can be compared, (−2/−3) differs most: r²SCAN, HSE06 and DD-RSH-CAM put it 66%, 66% and 90% of the way up their gaps, and differ by 24% of the gap. Levels that aren't settled in r²SCAN are left out of this comparison, and the functionals may differ more on those. These results aren't independent: each hybrid starts from r²SCAN's structures and spins and tries no other charge, and r²SCAN takes HSE06's band edges.", "The remaining notes are on the crystal's structure and ground state.", "Another structure of this formula, one from the Materials Project in space group P4mm, lies 10 meV per atom below the crystal."]}, "run_times": {"this_property": ["Our DFT code, r²SCAN DFPT permittivity and Born charges with their ground state (10 atoms, 4×4×4 k-mesh, further k-points of its own for the field's response): 16 s on 4 vCPUs (AMD EPYC).", "Our DFT code, RPA@r²SCAN dielectric matrix at one q-point with its ground state (10 atoms, 4 k-points, 1,214 empty bands, 150 eV screening cutoff): 10 s on 16 vCPUs (AMD EPYC).", "Our DFT code, DD-RSH-CAM single point (10 atoms, 50 k-points): 21 s on 16 vCPUs (AMD EPYC).", "Our DFT code, DD-RSH-CAM's screened stand-in single point with band energies (10 atoms, 50 k-points, bands at 3 k-points): 44 s on 16 vCPUs (AMD EPYC).", "Our DFT code, r²SCAN single point (10 atoms, 4×4×4 k-mesh): 6 s on 4 vCPUs (AMD EPYC).", "Our DFT code, HSE06 single point with band energies (10 atoms, 50 k-points, bands at 3 k-points): 34 s on 16 vCPUs (AMD EPYC).", "Our DFT code, r²SCAN single point with band energies (10 atoms, 5×5×5 k-mesh, bands at 4 k-points): 7 s on 4 vCPUs (AMD EPYC).", "Our DFT code, r²SCAN DFPT Γ-point phonons, permittivity and Born charges with their ground state (10 atoms, 4×4×4 k-mesh, further k-points of its own for the field's response): 17 s on 16 vCPUs (AMD EPYC).", "Our DFT code, r²SCAN DFPT Γ-point phonons with their ground state (10 atoms, 320 k-points): 36 s on 16 vCPUs (AMD EPYC).", "pydefect, finite-size charge corrections, 42 runs: 1 to 5 s each on 4 vCPUs (AMD EPYC), summing to 1.7 min.", "Its runs, timed or not, include those on the perfect crystal, and the semilocal search for the defect's structures."]}}